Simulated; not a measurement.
{"formula": "KSnPS4", "space_group": "P2_1/c", "property": "point defect", "of": {"defect": "In on Sn's site"}, "method": {"name": "HSE06 supercell at one k-point, with the atoms held where r²SCAN left them after a search in PBEsol, and corrected for its size", "program": "VASP 6.6.1, with our DFT code for the band gap and the permittivities, and pydefect 0.10.1 for the correction", "known_error": "Twenty donors' levels were 0.13 eV from measured ones on average, but the eight deeper than 0.1 eV were 0.3 off and the worst 1.2."}, "notes": ["Charges from +1 to −1 were calculated, in a supercell of 56 atoms whose images lie 11.1 Å apart. There, at one mean-value k-point, away from Γ, VASP relaxed nine defect structures with PBEsol, and then, with r²SCAN, the best at each charge that the defect held. A relaxation stops, often at its first step in the second functional, once it is predicted to gain under 4 meV more in the first or 8 meV in the second, and that gain is counted. One that runs out of steps may have up to 50 meV left. The size correction (after Kumagai and Oba) uses a static permittivity of 7 to 31 by axis.", "Only the nearest neighbours are listed, so longer bonds may be left out.", "The remaining notes are on the crystal's structure and ground state.", "The gap in r²SCAN is typically 20 to 30% too narrow, by our tests."], "caution": "Some of these results are doubtful; see the notes after them.", "values": {"host_band_gap_eV": 2.56, "stable_charges": [1, -1], "transition_levels": [{"charges": "+1/-1", "above_valence_band_eV": 1.29, "below_conduction_band_eV": 1.27}]}, "structure": {"cell": {"a": 6.928, "b": 12.227, "c": 11.417, "beta": 128.96}, "sites": [["K", "4e", 0.1074, 0.1049, 0.3716], ["Sn", "4e", 0.299, 0.6285, 0.6148], ["P", "4e", 0.3437, 0.1621, 0.1336], ["S", "4e", 0.1293, 0.2354, 0.6458], ["S", "4e", 0.127, 0.0833, 0.9276], ["S", "4e", 0.3886, 0.75, 0.8494], ["S", "4e", 0.4911, 0.5466, 0.1963]], "relaxed_in": "r²SCAN", "starting_structure": "a measured one from the Crystallography Open Database"}, "ground_state": {"method": "r²SCAN", "program": "our DFT code", "energy_above_hull_meV_per_atom": 0, "magnetic_order": "none"}, "notes_on_the_results": {"notes": ["VASP then ran HSE06 on three of the defect's structures and on the perfect cell, with the atoms held. Those are the states that were stable in r²SCAN or might become so, and the hybrid hasn't tested any other charge. The valence-band top is the perfect cell's highest level, moved by r²SCAN's step from its k-point to the true top, and the gap of 2.6 eV is HSE06's by our DFT code. These values leave out spin–orbit coupling, which narrows the ground state's gap by 0.02 eV.", "As the Fermi level rises through the gap, the defect's charge goes from +1 to −1. (+1/−1) lies 1.29 eV above the valence-band top and 1.27 eV below the conduction-band bottom. It takes more than one electron at once (negative U), and there the charge 0 lies 0.20 eV higher.", "Counting from the valence-band top, the study from r²SCAN's energies, in the same gap, has (+1/−1) at 1.25 eV.", "At a charge of −1, it has 7 S at 2.93 to 3.55 Å and 1 P at 3.49 Å, where Sn had 6 S at 2.72 to 3.35 Å and 1 P at 3.46 Å, and lies 0.3 Å off the site. At a charge of +1, it has 6 S at 2.52 to 2.89 Å, where Sn had 5 S at 2.72 to 3.08 Å, and lies 0.6 Å off the site, and 2 S atoms have moved 0.8 to 0.9 Å towards the defect's site.", "HSE06 often makes so wide a gap too narrow, by a few tenths of an eV or, in the widest, by over 2 eV, so levels may lie further from one edge or both than is given, and one just inside the true gap may be missed.", "The remaining notes are on the crystal's structure and ground state.", "Its volume ends 8% larger than in the measured structure from which it began, which is beyond the usual error."]}, "run_times": {"this_property": ["Our DFT code, r²SCAN single point (28 atoms, 12 k-points): 18 s on 4 vCPUs (Intel Xeon 6975P-C).", "Our DFT code, HSE06 single point with band energies (28 atoms, 12 k-points, bands at 1 k-point): 3.4 min on 32 vCPUs (Intel Xeon).", "Our DFT code, r²SCAN single point with band energies (28 atoms, 45 k-points, bands at 4 k-points): 25 s on 4 vCPUs (AMD EPYC 9R45).", "Our DFT code, r²SCAN DFPT Γ-point phonons, permittivity and Born charges with their ground state (28 atoms, 24 k-points, further k-points of its own for the field's response): 8 s on one H100 GPU.", "Our DFT code, r²SCAN DFPT Γ-point phonons with their ground state (28 atoms, 84 k-points): 4.1 min on 16 vCPUs (AMD EPYC).", "pydefect, finite-size charge corrections, 10 runs: 2 to 3 s each on 4 vCPUs (AMD EPYC), summing to 26 s.", "Its runs, timed or not, include those on the perfect crystal, and the semilocal search for the defect's structures."]}}